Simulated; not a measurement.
{"formula": "LaNi4In", "space_group": "F-43m", "property": "Bader charges", "method": {"name": "r²SCAN, with Bader's analysis of the density", "program": "our DFT code", "known_error": "In our tests on over 100 crystals, our DFT code's and VASP's mean charges of an element differed by 0.01 e in the median, and by about 0.3 e at most, in perchlorates, where our DFT code's match a calculation with all the electrons."}, "notes": ["A Bader charge is not an oxidation state: in a salt it's usually smaller, and in an alloy it also counts how the atoms share the space.", "Our own script averages the atoms' charges, and gives any maximum of the density on a bond between two like atoms of a non-metal or metalloid to those atoms.", "Electrons between the atoms, as in an electride, count as an atom's unless the density has a maximum there."], "caution": "The crystal's structure or ground state is in some doubt; see the notes after the results.", "structure": {"cell": {"a": 7.138}, "sites": [["La", "4a", 0, 0, 0], ["Ni", "16e", 0.6231, 0.6231, 0.6231], ["In", "4c", 0.25, 0.25, 0.25]], "relaxed_in": "r²SCAN", "starting_structure": "a calculated one from the Alexandria database"}, "values": {"mean_charges_e": {"La": 1.25, "Ni": -0.38, "In": 0.28}, "mean_basin_volumes_Å3": {"La": 18.6, "Ni": 13.6, "In": 17.9}}, "ground_state": {"method": "r²SCAN", "program": "our DFT code", "energy_above_hull_meV_per_atom": 45, "magnetic_order": "none"}, "notes_on_the_results": {"notes": ["The remaining notes are on the crystal's structure and ground state.", "Another structure of this formula, one built by analogy with a form of LaNi₄Al, in space group Cmmm, lies 20 meV per atom below the crystal."]}, "run_times": {"this_property": ["Our DFT code, r²SCAN single point with Bader charges (6 atoms, 1,024 k-points): 20 s on 4 vCPUs (Intel Xeon)."]}}